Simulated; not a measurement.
{"formula": "MnGa2Br6Cl2", "space_group": "C2/m", "property": "relaxed structure and formation energy", "method": {"name": "r²SCAN+U+rVV10 (U = 1.7 eV on Mn)", "program": "dft", "known_error": "On oxides and halides with a U in our tests, it missed measured formation enthalpies by 0.03 eV per atom and volumes by 2% on average. Its competing phases and elements may have used any of our builds. Put on one zero, their energies agreed within 0.13 meV per atom in nine of ten, but about one magnetic run in fifty ended in another state."}, "notes": ["A learned potential took the relaxation's first steps, and DFT finished it. No distortion of lower symmetry was looked for, except any that an order of spins or orbitals brings, so the crystal may be unstable against one.", "The hull is built from a list of measured and predicted phases of these elements, in the same method. Most of those were relaxed by a learned potential and then loosely by DFT, which in a few left the potential's cell as it was.", "The energies of the metals with a U, and of O₂, F₂ and Cl₂, each have a shift that is fitted to measured formation enthalpies.", "A label such as Br1 counts that element's sites, in the structure's order.", "Our list of phases has no other structure of this formula, so none was compared.", "Its gap is called direct or indirect in the zone of the magnetic cell, which is twice as large as the crystal's primitive cell and folds its bands.", "In our tests on five chlorides and bromides, the gap in r²SCAN with a U was up to 1.5 eV too narrow.", "r²SCAN+U+rVV10 can choose the wrong magnetic order, or give one to a crystal that really has none."], "caution": "Some of these results are doubtful; see the notes after them.", "structure": {"cell": {"a": 13.451, "b": 7.707, "c": 6.289, "beta": 93.3}, "sites": [["Mn", "2a", 0, 0, 0], ["Ga", "4i", 0.1754, 0, 0.6238], ["Br", "4i", 0.1736, 0, 0.2509], ["Br", "8j", 0.0848, 0.2369, 0.7562], ["Cl", "4i", 0.3283, 0, 0.7395]], "relaxed_in": "r²SCAN+U+rVV10 (U = 1.7 eV on Mn)", "before_relaxation": {"source": "a calculated one from the Open Quantum Materials Database", "space_group": "C2/m", "cell": {"a": 12.04, "b": 10.384, "c": 6.395, "beta": 95.42}, "sites": [["Mn", "2a", 0, 0, 0], ["Ga", "4i", 0.2031, 0, 0.6472], ["Br", "4i", 0.1936, 0, 0.2751], ["Br", "8j", 0.0996, 0.1768, 0.7758], ["Cl", "4i", 0.3758, 0, 0.7664]]}}, "values": {"formation_energy_eV_per_atom": -1.1, "energy_above_hull_meV_per_atom": 9, "band_gap_eV": 3.35, "gap_is_direct": true, "least_direct_gap_eV": 3.35, "density_g_per_cm3": 3.8, "volume_Å3_per_atom": 29.59, "magnetic_order": "antiferromagnetic", "kind_of_order_is_decided_in_this_method": true, "net_moment_μB_per_formula_unit": 0.0, "dimensions_of_bonding": 1, "is_polar": false, "nearest_neighbours_Å": {"Ga–Cl": 2.14, "Ga–Br": 2.34, "Mn–Br": 2.68}, "neighbours": {"Mn": "6 Br (4 at 2.68 and 2 at 2.74 Å) [MnBr₆ octahedron, angles 86 to 94°]", "Ga": "1 Cl at 2.14 Å and 3 Br (1 at 2.34 and 2 at 2.37 Å) [GaClBr₃ tetrahedron, angles 101 to 113°]", "Br1": "1 Ga at 2.34 Å and 1 Mn at 2.74 Å (Ga–Br–Mn 122°)", "Br2": "1 Ga at 2.37 Å and 1 Mn at 2.68 Å (Ga–Br–Mn 85°)", "Cl": "1 Ga at 2.14 Å"}, "shortest_distances_of_other_pairs_Å": {"Mn–Ga": 3.44}, "lowest_mixture_of_other_formulas": [{"formula": "GaBr3", "space_group": "P2_1/c", "share_of_atoms": 0.727, "formation_energy_eV_per_atom": -0.912, "structure_is_from": "the Materials Project"}, {"formula": "MnCl2", "space_group": "R-3m", "share_of_atoms": 0.273, "formation_energy_eV_per_atom": -1.635, "structure_is_from": "the Materials Project"}], "energy_above_that_mixture_meV_per_atom": 9}, "notes_on_the_results": {"notes": ["The lowest orders that were compared lie within 1 meV per magnetic atom of each other, so in this method the crystal would order only below about 10 K, if at all, unless other pairs of spins couple more strongly.", "The crystal's relaxation moved far from the starting structure.", "Through its 6 Br, Mn shares edges with 2 Ga, and corners with 2 Ga. Through its 3 Br and 1 Cl, Ga shares an edge with 1 Mn, and a corner with 1 Mn.", "The strongest bonds, judged by their lengths, form chains, and the shortest contact between those is Br–Br at 3.83 Å.", "The formation energy is relative to Mn's fitted energy, α-Ga, solid Br₂ and Cl₂'s fitted energy.", "Occupations of the d shells' natural orbitals, out of 1 for each spin, with U = 1.7 eV on Mn: Mn, majority 1.00 × 5 and minority 0.11, 0.09, 0.02 × 3."]}, "run_times": {"relaxation_and_ground_state": ["The learned potential PET-OMat, first guess at the structure, which DFT may not use (11 atoms): 14 s on 4 vCPUs (AMD EPYC).", "r²SCAN+U+rVV10 single point, 5 runs (11 atoms, spin-polarised): from 12 s (30 k-points, light settings) to 27 s (30 k-points) on 4 vCPUs (Intel Xeon), summing to 79 s.", "r²SCAN+U+rVV10 single point, 12 runs (spin-polarised, light settings): from 4 s (22 atoms, 16 k-points) to 32 s (22 atoms, 40 k-points) on 16 vCPUs, summing to 2.6 min.", "r²SCAN+U+rVV10 relaxation, 5 runs (spin-polarised): from 5 s (11 atoms, 30 k-points, 2 steps) to 35 s (22 atoms, 72 k-points, 2 steps) on 16 vCPUs, summing to 1.7 min.", "r²SCAN+U+rVV10 single point with band energies, 2 runs (22 atoms, 72 k-points, spin-polarised): 22 s (bands at 10 k-points) and 78 s (bands at 47 k-points) on 16 vCPUs (Intel Xeon).", "Together these used 1.7 vCPU-hours."]}}